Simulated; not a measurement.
{"film": "amorphous Ga–Zn oxide (Ga:Zn = 1:5)", "defect": "a proton", "series": "Protons in whole cells of amorphous In–Ga–Zn oxides, from film to film", "method": "Plane-wave PAW DFT in our DFT code, at the one k-point (¼, ¼, ¼) and at the film's own fixed lattice. r²SCAN found the structures, with the middle of a smooth cutoff at 330 eV in the searches and then at 540 eV. HSE06, DD-PBE0 and HISS are single points at those structures, at 510 eV. DD-PBE0 has 1/ε∞ = 0.288 of exact exchange, by the film's calculated ε∞, and HISS is a double range-separated hybrid. An even number of electrons was relaxed without spin, and then tested for a lower magnetic state in r²SCAN, but not in the hybrids. \"HSE06, relaxed\" has each structure converged again in HSE06. The search alone was at the k-point (½, ½, ½). A site is named by the metals about its O in the perfect film. The proton was relaxed from three starts on every O, and from more on the lower ones, with no anneal of the film. The hydride was relaxed in holes throughout the cell, and again about the lowest. A minimum or a hop wasn't kept if its atoms that move over 0.5 Å are 20 or more, and form a chain across the cell, and so join their own images. A glass can relax for good when it's disturbed. So at low or limiting minima the defect was undone and the film relaxed, and any gain of over 0.05 eV was added back there, and at each minimum that is nearer to that film than to the first. That test can miss a gain, so a low site may still owe some of its depth to one. It can also find a gain that a form hadn't taken, which puts that form too high. At −1, H was also searched throughout the cell as a hydroxyl beside two electrons that metals trap, mostly by drawing two metals together as the O between them made way. That search was at (¼, ¼, ¼), and passed over any form whose undoing left the glass itself lower. Each such form has its own correction for images. It had no hops, so how fast it arises is unknown. The table's energies are r²SCAN single points at 540 eV on the search's structures. An O's lowest minimum may also be one that the search for hops came upon, and the low sites were searched hardest. The cell's lowest were relaxed again at 540 eV. A linear fit of ours, of the hybrids' energies to interatomic distances, then picked any further minima of charge +1 that a hybrid might put under the lowest, and up to three of those were converged too. One was passed over if it lay in another relaxed film, or if its own or a neighbour's undoing showed a gain in r²SCAN, or by that fit one of over half its depth in a hybrid. No value is the fit's. A formation energy has the Fermi level at the same method's conduction edge, with the atoms at rest, counts O from ½O₂ and H from ½H₂, and has Kumagai and Oba's correction for a charge's images, as the mean over the cell's converged structures at that charge. The level is the Fermi level at which the lowest forms that were found at the two charges tie, wherever they lie in the cell. It's counted from that edge, so one in the gap is negative. Lengths, charges and harmonic wavenumbers are r²SCAN's. In, Ga and Zn count as bonded to O within 2.65, 2.35 and 2.5 Å, and to H within 2.45, 2.2 and 2.25. A bond to O is broken or made if it passes that by 0.15 Å on both sides.", "film's_making": "The film is modelled by 7 cubic, periodic and stoichiometric cells of 150 atoms, with no surface and no hydrogen of their own. A learned potential cooled each from a melt, at 30 K/ps from 1,900 to 700 K, at no pressure. Most compositions were cooled more slowly, but those like this one then tend to crystallise. 1 more of this film's cells was dropped for beginning to crystallise. r²SCAN relaxed the cells to zero pressure, though a cube keeps a shear stress of about 1 GPa, and aged them: it put a vacancy (neutral, and +2) or a proton at each O, or a hydride beside each metal atom, relaxed, undid that and relaxed again, and kept any form that was over 0.04 eV lower with no O–O or metal–metal bond. A wider search can still find lower ones. A sputtered or ALD film isn't made so, and its structure may differ.", "known_errors": "In six cells of different compositions, r²SCAN's search for the proton went on with more starts at every O and about 70% more hops, which lowered the lowest site in one, by 0.06 eV. An anneal by a learned potential, of 32 ps at up to 900 K, then led to a deeper site in two, by 0.12 and 0.18 eV (9 and 15% of the long-range barrier), or in all six, by up to 0.5, if changes that span the cell count. None of those cells was of lowered density. Some of a site's depth in a hybrid may be a gain of the film's that r²SCAN lacks. The remaining tests were of defects at single sites in such films. Forms in five compositions were relaxed again in cells eight times as large, in r²SCAN at the lower cutoff and with no new search. Some bare vacancies then gave their electrons to the band, and fell by 0.4 to 1.5 eV (30% of r²SCAN's gap or more), so the small cell can hold forms that a film wouldn't. They were all three neutral ones whose filled level lay within 0.3 eV of the conduction edge, three of 13 from there to 0.7, and seven of nine at +1 within 0.6, but none of 13 deeper forms. With electrons kept at the defect, 39 levels moved by 0.05 eV (root mean square; 4% of that gap), and 81 formation energies by 0.06, but 20 others, in which more than five atoms move over 0.5 Å, by 0.18 (15%). At the same structures, 16 r²SCAN levels differed in VASP by 0.04 eV, and 40 formation energies by 0.07 (root mean squares; 3 and 5% of the gap). From each method's conduction edge, 29 levels lay on average 0.57 eV higher in r²SCAN than in the RPA with G₀W₀'s edge, and 0.40 higher in HSE06 (19 and 14% of G₀W₀'s gap). DD-PBE0's and HISS's differed from the RPA's by 2 and 5% of it (root mean squares), though their gaps are 17% wider. Those tests were made before the hydroxyl was searched at −1. With about twice the starts its energy stayed within 0.05 eV at 17 of 24 sites, fell at six, by up to 0.3 eV (about 25% of r²SCAN's gap), and rose at one, by 0.4. A site then also starts from the whole cell's other minima, which lowered about one in eight, by a median of 0.3 eV and up to 1.2. Others may be missed by as much. In cells eight times as large, 20 forms with two electrons trapped beside one H were relaxed again too. Five of the nine whose filled level lay over r²SCAN's conduction edge or within 0.3 eV of it gave them to the band, but none of 11 deeper ones. With their electrons kept, their levels moved by 0.05 eV (root mean square; 3% of r²SCAN's gap). With the hydroxyl, 13 r²SCAN levels differed in VASP by 0.02 eV (2% of the gap), and 11 lay on average 0.57 eV over the RPA's, HSE06's 0.36 over, DD-PBE0's 0.04 under and HISS's 0.06 over (19, 12, 1 and 2% of G₀W₀'s gap). The correction for images puts its whole charge at the H, which by a model of two point charges lowers its level by about 0.02 eV.", "lab_check": "We found no measured thermodynamic level or formation energy of this defect in an amorphous film, so those and their trends with composition are unchecked. r²SCAN and HSE06 make H a shallow donor in crystalline ZnO, In₂O₃ and β-Ga₂O₃, as H or muonium is observed to be, while DD-PBE0 and HISS put its (+1/−1) level 0.3 eV under β-Ga₂O₃'s conduction edge. In dense amorphous InGaZnO₄ each method makes the lowest H⁺ stabler than the lowest H⁻ up to the conduction edge, in all eight cells, and in HSE06 no neutral atom was stable at any of 58 sites, as measured carriers and muons imply. A hydroxyl beside two trapped electrons, which was searched after that check, is stabler than the cell's lowest H⁺ at the edge in one of them in DD-PBE0 and HISS, and in none in r²SCAN or HSE06. With no bar set, H⁻'s filled level there (at the 50 or so sites where it stood out from the valence band) was on average 27% shallower in HSE06 than a measured state that grows with H but may be OH's, and 3 to 6% deeper in HISS and DD-PBE0. Five of hydrogen's harmonic wavenumbers in crystalline ZnO and In₂O₃ were 5.3% from measured ones in r²SCAN (root mean square, with the stretches' anharmonicity taken out), which just misses our bar of 5%. HSE06's gap of amorphous InGaZnO₄ is 21% under measured ones, and DD-PBE0's and HISS's are 8 to 9% over.", "cell": {"name": "cell 4", "atoms": "Ga12 Zn60 O78", "side_Å": 12.46, "film's_density_g/cm³": 5.27, "defects_per_cm³": "5e+20"}, "table_in_r²SCAN": {"columns": "the O and its metals; and at its lowest minimum, H's distances to that O and to the next in Å, the furthest move of an atom of the film in Å, and the energy. Energies are in eV, over the table's lowest.", "rows": ["72 Zn4 0.987 1.82 0.9 0.35", "73 GaZn2 0.988 1.91 0.6 0.63", "74 GaZn2 0.969 2.86 0.5 0.59", "75 GaZn3 0.972 2.77 0.8 1.04", "76 Zn4 0.967 2.74 0.7 0.66", "77 Zn4 0.970 2.73 0.7 0.56", "78 Ga2Zn 0.996 1.86 0.5 0.69", "79 Zn4 1.020 1.57 0.8 0.39", "80 Zn4 0.971 2.24 1.2 1.01", "81 Ga2Zn 1.048 1.48 0.3 0.85", "82 Zn4 0.976 2.14 1.2 0.62", "83 Zn4 0.996 1.66 1.2 0.77", "84 Zn4 0.980 1.91 0.6 0.74", "85 GaZn3 0.975 2.07 1.2 0.85", "86 Zn4 0.994 1.67 1.2 0.09", "87 Zn4 0.967 2.37 1.3 0.53", "88 Zn4 0.983 1.77 1.1 0.51", "89 Ga2Zn2 0.993 1.78 0.8 1.27", "90 GaZn2 1.001 1.73 0.4 0.33", "91 GaZn3 0.986 2.03 1.2 0.95", "92 Ga2Zn 0.977 2.17 0.4 1.42", "93 Zn4 0.988 1.84 0.8 1.01", "94 Zn4 0.994 1.81 0.9 0.86", "95 GaZn2 0.992 1.66 3.0 0.36", "96 Ga2Zn 0.970 2.69 0.5 1.02", "97 Zn4 1.005 1.61 0.6 0.70", "98 GaZn2 0.991 1.80 0.6 0.54", "99 Zn4 0.976 2.28 0.8 0.93", "100 Ga2Zn 1.063 1.50 0.4 0.47", "101 Zn4 0.967 2.67 1.1 1.03", "102 GaZn3 0.977 2.20 0.9 1.05", "103 Zn4 1.006 1.66 0.8 0.96", "104 GaZn3 1.018 1.54 0.7 0.00", "105 Zn4 0.975 2.09 0.7 0.76", "106 GaZn3 0.981 1.79 1.3 0.93", "107 Zn3 0.969 2.43 0.2 0.24", "108 Zn4 1.009 1.60 1.8 0.41", "109 GaZn2 0.983 1.96 1.3 0.51", "110 GaZn2 0.965 2.98 0.5 0.75", "111 GaZn3 1.012 1.62 0.8 0.95", "112 Zn4 0.965 2.33 0.8 0.80", "113 GaZn3 0.976 2.26 0.5 1.28", "114 GaZn3 0.990 1.83 0.7 1.02", "115 GaZn2 0.996 1.75 0.3 0.19", "116 Ga2Zn 0.973 2.43 0.5 1.10", "117 Zn4 0.968 2.63 1.6 0.18", "118 Ga2Zn 1.013 1.64 0.6 0.57", "119 Ga2Zn 0.970 2.46 0.5 1.13", "120 Zn4 0.971 2.46 0.6 1.20", "121 Zn4 0.974 2.11 0.5 1.03", "122 Ga2Zn2 1.013 1.58 0.7 0.88", "123 GaZn3 0.989 1.72 0.6 1.32", "124 GaZn2 0.971 2.68 0.6 0.69", "125 Zn4 0.987 1.68 0.9 0.61", "126 GaZn2 0.980 2.40 0.8 0.76", "127 Zn4 0.992 1.73 1.6 0.44", "128 Zn4 0.987 1.84 1.0 0.32", "129 Zn4 0.970 2.62 0.6 1.07", "130 GaZn3 0.986 1.77 0.8 0.77", "131 Zn4 0.985 1.89 0.8 0.70", "132 Zn3 0.970 1.98 2.0 0.70", "133 Zn4 0.975 2.22 0.8 1.09", "134 Zn4 0.969 2.19 0.9 0.51", "135 GaZn2 0.993 1.69 0.7 0.77", "136 Zn4 1.036 1.54 0.8 0.71", "137 Zn4 0.967 2.57 1.2 0.81", "138 Zn4 0.996 1.69 0.7 0.65", "139 Zn4 0.979 1.83 0.6 0.15", "140 GaZn2 1.002 1.72 0.5 0.35", "141 GaZn2 1.058 1.44 1.7 0.25", "142 Zn4 0.983 1.90 0.8 0.63", "143 Zn4 0.997 1.74 0.7 0.88", "144 GaZn3 0.970 2.37 0.9 1.36", "145 Zn4 0.975 2.46 1.0 0.77", "146 Zn4 0.970 2.15 1.1 0.71", "147 GaZn3 0.973 2.44 0.9 0.49", "148 GaZn2 0.986 1.86 0.8 0.27", "149 GaZn2 0.978 2.05 0.5 0.86"], "mean_eV": 0.72, "standard_deviation_eV": 0.32, "mean_by_metals_eV": {"GaZn2": "0.52 at 15 sites", "Zn4": "0.69 at 38 sites", "Ga2Zn": "0.91 at 8 sites", "GaZn3": "0.92 at 13 sites"}}, "cell's_gap_eV": {"r²SCAN": 1.33, "HSE06": 2.53, "DD-PBE0": 3.6, "HISS": 3.41, "HSE06, relaxed": 2.57}, "lowest_at_charge_+1": [{"site": "O 104 (GaZn3)", "its_metals_in_the_perfect_film_(and_how_many_O_each_has)": "Ga at 1.83 Å (4 O), Zn at 1.92 Å (4 O), Zn at 1.97 Å (5 O), Zn at 2.34 Å (5 O)", "hydrogen_is": "a hydroxyl", "hydrogen": [{"nearest_O_Å": 1.019, "next_O_Å": 1.54, "between_those_O_Å": 2.54, "nearest_O's_metals": "Ga at 1.89 Å (4 O), Zn at 2.00 Å (4 O), Zn at 2.09 Å (5 O)", "Bader_charge_e": 0.64}], "H's_wavenumbers_cm⁻¹": [2660, 1223, 1135], "film's_change": {"furthest_move": "Zn by 0.69 Å", "move_over_0.5_Å": "1 Zn", "bonds_broken": "1 Zn–O"}, "atoms_within_3.5_Å_xyz": "H 0.00 0.00 0.00; O 0.41 -0.40 -0.84; O -0.78 0.84 1.02; Ga 1.99 -1.32 -0.34; Zn -2.48 0.33 0.14; O 1.77 -1.04 1.46; Zn 0.29 0.87 -2.38; Zn 0.11 2.51 0.48; Zn -0.66 -2.04 -1.59; O -2.43 -1.05 -1.24; O 0.22 2.59 -1.48; Ga -1.51 0.54 2.67; O 1.29 -2.95 -0.90", "formation_energy_eV": {"r²SCAN": -0.94, "HSE06": -0.71, "DD-PBE0": -0.28, "HISS": -0.41, "HSE06, relaxed": -0.66}}, {"site": "O 86 (Zn4)", "its_metals_in_the_perfect_film_(and_how_many_O_each_has)": "Zn at 1.91 Å (4 O), Zn at 1.98 Å (4 O), Zn at 1.98 Å (4 O), Zn at 2.04 Å (4 O)", "hydrogen_is": "a hydroxyl", "hydrogen": [{"nearest_O_Å": 0.993, "next_O_Å": 1.67, "between_those_O_Å": 2.65, "nearest_O's_metals": "Zn at 1.94 Å (4 O), Zn at 2.01 Å (4 O), Zn at 2.10 Å (4 O)", "Bader_charge_e": 0.62}], "H's_wavenumbers_cm⁻¹": [3123, 1142, 935], "film's_change": {"furthest_move": "Zn by 1.19 Å", "move_over_0.5_Å": "1 Zn and 2 O", "bonds_broken": "1 Zn–O", "bonds_made": "1 Zn–O"}, "atoms_within_3.5_Å_xyz": "H 0.00 0.00 0.00; O -0.25 -0.59 -0.76; O 0.45 1.18 1.09; Zn 1.19 -0.30 -2.14; Ga -0.59 2.45 0.24; Zn -0.76 -2.41 -0.30; Zn -0.52 -0.13 2.54; Zn -1.59 0.26 -2.12; O -1.74 1.84 -1.01; O -2.08 0.60 1.82; O 0.91 -3.05 0.79; O 2.55 -1.50 -1.59; Zn 1.80 1.82 2.27", "formation_energy_eV": {"r²SCAN": -0.85, "HSE06": -0.59, "DD-PBE0": -0.14, "HISS": -0.23, "HSE06, relaxed": -0.54}}], "lowest_H⁻_at_charge_−1,_from_145_starts": [{"hydrogen_is": "H on metal", "hydrogen": [{"nearest_O_Å": 2.709, "its_metals": "Zn at 1.67 Å (3 O), Zn at 1.80 Å (4 O)", "Bader_charge_e": -0.45}], "H's_wavenumbers_cm⁻¹": [1444, 848, 578], "film's_change": {"furthest_move": "Zn by 1.18 Å", "move_over_0.5_Å": "4 Zn and 2 O", "bonds_broken": "2 Zn–O", "bonds_made": "1 Ga–O and 2 Zn–O"}, "atoms_within_3.5_Å_xyz": "H 0.00 0.00 0.00; Zn 1.40 -0.51 0.76; Zn -0.33 1.39 -1.09; O -2.14 1.58 0.49; O 2.79 0.60 -0.07; O 1.50 -2.45 0.38; Zn 0.87 -2.41 -1.45; Zn -2.79 -0.21 0.97; O 0.24 2.97 -0.20; O 1.21 1.40 -2.43; Ga -0.83 2.69 1.23; O -0.64 -1.73 -2.46; O -1.49 0.97 -2.62; Zn -2.36 -0.60 -2.07; Zn 0.19 -0.15 -3.24; O 2.01 -0.35 2.65; O -0.14 1.93 2.75; Ga 2.77 0.58 -1.90; O -3.11 -1.39 -0.50; O 2.15 -1.12 -2.46", "formation_energy_eV": {"r²SCAN": 0.3, "HSE06": 0.1, "DD-PBE0": -0.34, "HISS": -0.22, "HSE06, relaxed": 0.1}}, {"hydrogen_is": "H on metal", "hydrogen": [{"nearest_O_Å": 2.703, "its_metals": "Zn at 1.64 Å (3 O), Zn at 2.11 Å (4 O)", "Bader_charge_e": -0.44}], "H's_wavenumbers_cm⁻¹": [1423, 629, 514], "film's_change": {"furthest_move": "Zn by 1.05 Å", "move_over_0.5_Å": "3 Zn and 1 O", "bonds_broken": "1 Zn–O", "bonds_made": "1 Ga–O and 1 Zn–O"}, "atoms_within_3.5_Å_xyz": "H 0.00 0.00 0.00; Zn 1.63 -0.14 0.13; Zn -2.09 0.16 0.19; O -1.73 2.04 -0.41; O 1.91 -2.10 -0.31; O 0.30 2.30 1.98; Ga -0.35 3.03 0.43; O 2.45 -0.01 1.98; O -2.71 -1.03 -1.23; O -2.41 -0.42 2.04; Zn 1.27 -2.00 -2.14; O 2.98 1.02 -0.76; O 0.57 -2.61 2.16; O -0.26 -1.34 -3.16; Zn -2.00 -0.26 -2.81; Zn -0.72 2.58 -2.24", "formation_energy_eV": {"r²SCAN": 0.31, "HSE06": 0.15, "DD-PBE0": -0.28, "HISS": -0.1, "HSE06, relaxed": 0.15}}], "level_(+1/−1)_with_H⁻_alone_at_−1,_from_the_conduction_edge_eV": {"r²SCAN": 0.62, "HSE06": 0.4, "DD-PBE0": -0.03, "HISS": 0.1, "HSE06, relaxed": 0.38}, "methods_agree_on_its_sign": false, "lowest_hydroxyls_beside_two_trapped_electrons_at_charge_−1,_from_375_starts": [{"hydrogen_is": "a hydroxyl", "hydrogen": [{"nearest_O_Å": 0.995, "next_O_Å": 1.65, "between_those_O_Å": 2.64, "nearest_O's_metals": "Zn at 2.04 Å (4 O), Zn at 2.12 Å (5 O), Zn at 2.34 Å (4 O)", "Bader_charge_e": 0.6}], "trapped_electrons": {"of_the_highest_filled_level": "Ga with 3 O has 16% (and gains 0.72 e), Zn with 3 O has 12% (and gains 0.34 e), Zn with 4 O has 8% (and gains 0.19 e)", "closest_of_those_metals": "Ga–Zn at 2.50 Å, against 2.79 in the perfect film"}, "H's_wavenumbers_cm⁻¹": [3099, 1170, 1008], "film's_change": {"furthest_move": "O by 2.90 Å", "move_over_0.5_Å": "2 O, 1 Zn and 1 Ga", "bonds_broken": "1 Ga–O and 4 Zn–O", "bonds_made": "5 Zn–O"}, "atoms_within_3.5_Å_xyz": "H 0.00 0.00 0.00; O -0.14 -0.96 -0.22; O 0.39 1.52 0.49; Zn 1.75 -1.22 -0.95; Zn -1.11 -1.07 1.90; Zn -2.14 -0.83 -0.94; Ga -0.22 2.28 -1.11; O -1.70 1.08 -1.68; Zn 2.16 1.02 1.33; O 2.51 -1.00 0.88; Zn -1.00 2.17 1.70; O -2.64 -1.43 0.90; O -1.30 0.58 2.93; Ga 1.59 -2.32 1.78; O 2.83 0.12 -1.92", "formation_energy_eV": {"r²SCAN": 0.33, "HSE06": 0.13, "DD-PBE0": -0.24, "HISS": 0.12, "HSE06, relaxed": 0.12}, "notes": ["It came from the search at a single site, whose runs are in that one's record.", "The film doesn't go back once this form is undone, but in r²SCAN stays 1.60 eV over where it began, which could hide a gain of its own."]}, {"hydrogen_is": "a hydroxyl", "hydrogen": [{"nearest_O_Å": 0.972, "next_O_Å": 1.93, "between_those_O_Å": 2.84, "nearest_O's_metals": "Zn at 1.97 Å (4 O), Zn at 2.05 Å (4 O)", "Bader_charge_e": 0.56}], "trapped_electrons": {"of_the_highest_filled_level": "Zn with 2 O has 14% (and gains 0.53 e), Zn with 3 O has 13% (and gains 0.43 e), Zn with 4 O has 9% (and gains 0.22 e)", "closest_of_those_metals": "Zn–Zn at 2.53 Å, against 3.24 in the perfect film"}, "H's_wavenumbers_cm⁻¹": [3570, 1052, 685], "film's_change": {"furthest_move": "O by 3.41 Å", "move_over_0.5_Å": "2 O and 3 Zn", "bonds_broken": "5 Zn–O", "bonds_made": "1 Ga–O and 2 Zn–O"}, "atoms_within_3.5_Å_xyz": "H 0.00 0.00 0.00; O 0.02 0.88 -0.40; O 0.64 -1.44 1.10; Zn 1.94 0.93 -0.84; Zn -1.94 1.25 -0.87; Ga 1.68 -0.13 1.99; O 2.03 -0.98 -1.35; Ga 0.83 -2.50 -0.41; O -2.41 0.73 1.04; Zn -1.11 1.10 2.29; Zn -1.95 -1.16 -1.73; O -0.36 -2.31 -1.90; O 2.64 1.11 1.04; O 0.26 0.09 3.14; Zn -0.25 -2.07 2.77", "formation_energy_eV": {"r²SCAN": 0.46, "HSE06": 0.28, "DD-PBE0": -0.09, "HISS": 0.22, "HSE06, relaxed": 0.26}, "notes": ["The film doesn't go back once this form is undone, but in r²SCAN stays 1.58 eV over where it began, which could hide a gain of its own."]}, {"hydrogen_is": "a hydroxyl", "hydrogen": [{"nearest_O_Å": 0.973, "next_O_Å": 2.11, "between_those_O_Å": 2.68, "nearest_O's_metals": "Zn at 2.16 Å (4 O), Zn at 2.18 Å (4 O), Zn at 2.20 Å (4 O)", "Bader_charge_e": 0.59}], "trapped_electrons": {"of_the_highest_filled_level": "Zn with 2 O has 28% (and gains 0.74 e), Zn with 3 O has 17% (and gains 0.35 e)", "closest_of_those_metals": "Zn–Zn at 2.51 Å, against 4.24 in the perfect film"}, "H's_wavenumbers_cm⁻¹": [3614, 841, 705], "film's_change": {"furthest_move": "O by 1.83 Å", "move_over_0.5_Å": "1 O and 5 Zn", "bonds_broken": "4 Zn–O", "bonds_made": "2 Zn–O"}, "atoms_within_3.5_Å_xyz": "H 0.00 0.00 0.00; O 0.77 0.15 0.58; O -1.87 0.55 0.80; Zn -0.64 0.31 2.24; Zn 1.62 1.87 -0.49; O -0.85 0.31 -2.48; Zn 2.33 -1.33 0.68; Zn -1.41 -1.51 -2.21; O 2.72 -1.08 -1.27; O -0.04 -2.75 -1.66; Zn -3.22 -0.86 0.59; Zn 2.06 1.18 2.46; Ga -2.98 1.75 -0.02; O 1.81 1.70 -2.46", "formation_energy_eV": {"r²SCAN": 0.51, "HSE06": 0.26, "DD-PBE0": -0.13, "HISS": 0.16, "HSE06, relaxed": 0.25}, "notes": ["The film doesn't go back once this form is undone, but in r²SCAN stays 0.73 eV over where it began, which could hide a gain of its own."]}, {"hydrogen_is": "a hydroxyl", "hydrogen": [{"nearest_O_Å": 0.997, "next_O_Å": 1.69, "between_those_O_Å": 2.68, "nearest_O's_metals": "Zn at 2.05 Å (3 O), Zn at 2.06 Å (4 O), Zn at 2.19 Å (3 O)", "Bader_charge_e": 0.63}], "trapped_electrons": {"of_the_highest_filled_level": "Zn with 3 O has 21% (and gains 0.49 e), Zn with 3 O has 20% (and gains 0.50 e), Zn with 3 O has 5% (and gains 0.11 e)", "closest_of_those_metals": "Zn–Zn at 2.49 Å, against 3.06 in the perfect film"}, "H's_wavenumbers_cm⁻¹": [3097, 1108, 965], "film's_change": {"furthest_move": "O by 2.35 Å", "move_over_0.5_Å": "2 O and 4 Zn", "bonds_broken": "7 Zn–O", "bonds_made": "2 Zn–O"}, "atoms_within_3.5_Å_xyz": "H 0.00 0.00 0.00; O 0.05 -0.78 -0.62; O 0.16 1.28 1.09; Zn 1.70 -1.95 -0.24; Zn -1.70 -1.79 -0.95; Zn -0.37 0.02 -2.62; Zn 0.96 0.34 2.61; Zn 1.26 2.84 0.55; Ga -1.12 1.97 2.24; O -3.12 -0.64 -0.42; O 3.20 -0.83 -0.61; O 2.80 1.92 -0.31; O 1.35 1.01 -3.01; Zn 2.84 0.60 -1.87; O -1.54 1.62 -2.66", "formation_energy_eV": {"r²SCAN": 0.53, "HSE06": 0.33, "DD-PBE0": -0.03, "HISS": 0.31, "HSE06, relaxed": 0.31}, "notes": ["The film doesn't go back once this form is undone, but in r²SCAN stays 1.12 eV over where it began, which could hide a gain of its own."]}], "that_level_with_the_lower_of_H⁻_and_a_hydroxyl_beside_two_trapped_electrons_eV": {"r²SCAN": 0.62, "HSE06": 0.4, "DD-PBE0": -0.03, "HISS": 0.1, "HSE06, relaxed": 0.38}, "methods_agree_on_that_one's_sign": false, "notes": ["The defect was undone at 22 minima of charge +1, and the film gained under 0.05 eV at each."], "run_times": ["rough r²SCAN relaxations of a search, in our DFT code, 66 runs (150 to 151 atoms): 7 to 47 s each on one H200.", "r²SCAN single points at the search's sites, with the search for lower states, in our DFT code, 4 runs (151 atoms): 22 to 68 s each on one H200.", "r²SCAN relaxation and single point, in our DFT code, 8 runs (150 to 151 atoms): 114 to 509 s each on 8 vCPUs (AMD EPYC, Intel Xeon).", "single points in HSE06, DD-PBE0, HISS, with the search for lower states, in our DFT code, 4 runs (151 atoms): 37 to 72 s each on one H100.", "HSE06 relaxation and single point, in our DFT code (151 atoms): 20 s on one H100.", "single points in HSE06, DD-PBE0, HISS, with the search for lower states, in our DFT code, 7 runs (151 atoms): 551 to 1,368 s each on 16 vCPUs (AMD EPYC, Intel Xeon).", "HSE06 relaxation and single point, in our DFT code, 4 runs (151 atoms): 348 to 445 s each on 16 vCPUs (AMD EPYC, Intel Xeon).", "r²SCAN relaxation and single point, in our DFT code, 6 runs (150 to 151 atoms): 10 to 14 s each on one H200.", "single points in HSE06, DD-PBE0, HISS, with the search for lower states, in our DFT code, 13 runs (150 to 151 atoms): 33 to 41 s each on one H200.", "HSE06 relaxation and single point, in our DFT code, 6 runs (150 to 151 atoms): 17 to 27 s each on one H200.", "single points in r²SCAN, HSE06, DD-PBE0, HISS, with the search for lower states, in our DFT code (150 atoms): 104 s on one H200.", "single points in HSE06, with the search for lower states, in our DFT code (150 atoms): 29 s on one H200.", "the whole cell's rough r²SCAN force constants, by finite differences, in our DFT code, 16 runs (151 atoms): 90 to 112 s each on one H200.", "r²SCAN saddle search and single point, in our DFT code, 11 runs (151 atoms): 11 to 16 s each on one H200.", "HSE06 saddle search and single point, in our DFT code, 8 runs (151 atoms): 21 to 30 s each on one H200.", "HSE06 saddle search and single point, in our DFT code, 3 runs (151 atoms): 369 to 650 s each on 16 vCPUs (AMD EPYC, Intel Xeon).", "the molecule H₂ in each method, in our DFT code (2 atoms): 46 s on one H200.", "r²SCAN saddle search and single point, in our DFT code, 2 runs (151 atoms): 389 to 671 s each on 8 vCPUs (Intel Xeon).", "HSE06 saddle search and single point, in our DFT code, 2 runs (151 atoms): 27 to 38 s each on one H100.", "the whole cell's rough r²SCAN force constants, by finite differences, in our DFT code, 2 runs (151 atoms): 113 to 127 s each on one H100.", "r²SCAN force constants by finite differences, in our DFT code, 5 runs (151 atoms): 12 to 15 s each on one H200.", "r²SCAN force constants by finite differences, in our DFT code, 5 runs (151 atoms): 132 to 985 s each on 8 vCPUs (AMD EPYC, Intel Xeon).", "rough r²SCAN relaxations of a search, in our DFT code, 99 runs (150 to 151 atoms): 86 to 2,922 s each on 4 vCPUs (AMD EPYC, Intel Xeon)."]}